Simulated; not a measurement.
{"fragment": "AlHF", "formula": "AlHF", "face": "RuAl(110)", "about": "Part of a network of reactions for the thermal atomic layer deposition of RuAl on itself. The slab was cut from the crystal at rev-vdW-DF2's lattice (a = 2.993 Å), and is 6.3 Å thick, with its lowest 50% of atoms held and Al and Ru outermost. In rev-vdW-DF2 its surface energy is 42% above that of the lowest face that was tried, (100), at chemical potentials midway between those of the film's equilibria with its two neighbouring solids. In rev-vdW-DF2's tests of this slab with Cl, CO and an adatom, a finer k-mesh than the energies' moved an energy of adsorption by up to 0.007 eV (0.4%), a wider cell (where the site was the same) by 0.01 eV (0.6%), and more held layers by 0.05 eV (2.7%), where the percentages are of those energies' mean size. The clean slab has no moment in rev-vdW-DF2, but r²SCAN+rVV10 has a magnetic state that is 1 meV an atom lower, which isn't used.", "method": "Plane-wave PAW DFT. rev-vdW-DF2 made the structures and vibrations, from starts that learned potentials proposed, and r²SCAN+rVV10, optB88-vdW and RPBE are single points on those structures. optB88-vdW is close kin to rev-vdW-DF2, so their agreement shows little, and RPBE has no dispersion, so it binds large fragments too weakly. A star marks what is adsorbed. Each fragment is alone in its cell on a clean face, where a film that grows is crowded and rough. Energies are electronic, with no zero-point energy unless they say so. The slab is Al32Ru32, with its lowest 32 atoms held, in a cell of 1.01 nm² by 22.5 Å, with a dipole correction. Its k-mesh is 2×2 shifted for structures and 3×3 for energies, which are extrapolated from a Gaussian smearing of 0.2 eV. Each energy had a search for lower electronic states. rev-vdW-DF2's also tested for a magnet, and the other methods have spin only where it found one. Free molecules and solids were relaxed in rev-vdW-DF2 too, in cells and meshes of their own, and each method has one cutoff for them and the slab. Atoms count as bonded within 1.22 times the sum of their covalent radii plus 0.1 Å, and hollows of different stacking aren't told apart. Wavenumbers are with the slab held still, so by the reduced mass the stretch of a bond to one of its atoms is too low, by up to about half where that atom is much the lighter.", "search": "The learned potential PET-MAD relaxed 40 starts, which were made by docking it at random sites. It then tried 16 changes to the lowest. Another learned potential relaxed 96 more starts. DFT relaxed 2 of the proposed structures.", "known_errors": ["Against 9 binding energies of H, O and small molecules on Ru, Rh and Ir, derived from measurements, the mean absolute error was 0.33 eV (29% of the mean size) in rev-vdW-DF2, 0.49 (43%) in r²SCAN+rVV10, 0.33 (29%) in optB88-vdW and 0.29 (25%) in RPBE. In rev-vdW-DF2, all of them were too strong. RPBE's error is mostly that of NH₃ and two alkanes, which it binds too weakly or not at all. In rev-vdW-DF2, 7 differences between them of over 0.2 eV (0.61 on average) were 25% off, and 100% had the right sign. So rev-vdW-DF2 missed our pass mark (0.2 eV and 25%, with differences under 50% off and 85% right in sign). Trends between faces are barely tested. No measured case had a halogen, a precursor or a large ligand, or was on Mo or a compound.", "In all 26 whole reactions that were checked against tabulated enthalpies (of metal halides, carbonyls and RuO₄), all four methods put the way from the gaseous precursor to the film too far uphill, by a mean 1.6 to 1.9 eV a molecule (47% to 57% of the mean size). Their spread doesn't show this error, and how it's shared among the steps is unknown.", "A random 75 early fragments were searched again, about three times as hard and from another seed. In rev-vdW-DF2 that found a state over 0.1 eV lower (3% of a mean formation energy) in 6 of them, by at most 0.8 eV. The larger ones among them had had about 50 to 65 starts on PET-MAD, where later ones have 112."], "first_starts_that_became_something_else_on_PET-MAD": {"AlF* + H*": 1}, "formation_energy_eV": {"reaction": "Al(solid) + HF(g) → AlHF*", "rev-vdW-DF2": -3.52, "r²SCAN+rVV10": -3.8, "optB88-vdW": -3.62, "RPBE": -3.11, "range": "0.69 eV, 20% of their mean size (0.28 eV without RPBE)", "signs": "agree"}, "in_rev-vdW-DF2": {"bonded": "Al to 2 Al and 2 Ru; H to 1 Ru", "bonds_to_the_slab_Å": {"Al1–Ru(s)": [2.42, 2.47], "Al1–Al(s)": [2.87, 2.87], "H3–Ru(s)": [1.67]}, "own_bonds_Å": {"Al1–F2": 1.66, "Al1–H3": 2.0}, "bader_charge_e": 0.72, "bader_charges_e": {"Al1": 1.91, "F2": -0.88, "H3": -0.32}, "work_function_eV": {"clean": 4.91, "with_it": 5.42}, "d_band_centre_of_the_bonded_atoms_when_clean_eV": -0.83, "largest_move_of_a_slab_atom_Å": 0.14, "wavenumbers_cm-1": "60 99 181 216 245 270 574 825 1759", "poses_and_their_eV_above_it_on_the_structures_mesh": [["Al to 2 Al and 2 Ru; H to 1 Ru", 0.0], ["Al to 2 Al and 2 Ru; H to 1 Ru", 0.8]], "structure_Å": "Al1 0.00 0.00 1.92; F2 -0.09 -0.11 3.58; H3 1.15 1.62 1.71; Al(s) 1.72 -1.22 -0.03; Al(s) -1.72 1.21 -0.03; Ru(s) 0.91 1.28 0.09; Ru(s) -0.90 -1.28 0.02"}, "run_times": ["a search for a fragment's poses with the learned potential PET-MAD (67 atoms): 119 s on 16 vCPUs (Intel Xeon).", "relaxations with a learned potential, and not DFT (67 atoms): 13 s on one shared H100.", "rev-vdW-DF2 relaxation of a slab, 3 runs (64 to 67 atoms): 22 to 84 s each on 16 vCPUs (AMD EPYC, Intel Xeon).", "rev-vdW-DF2 single point on a slab, with a search for lower electronic states, 3 runs (64 to 67 atoms): 40 to 566 s each on 16 vCPUs (AMD EPYC, Intel Xeon).", "r²SCAN+rVV10 single point on a slab, with a search for lower electronic states, 2 runs (64 to 67 atoms): 60 to 86 s each on 16 vCPUs (AMD EPYC).", "optB88-vdW single point on a slab, with a search for lower electronic states, 2 runs (64 to 67 atoms): 39 to 61 s each on 16 vCPUs (AMD EPYC, Intel Xeon).", "RPBE single point on a slab, with a search for lower electronic states, 2 runs (64 to 67 atoms): 22 to 51 s each on 16 vCPUs (Intel Xeon).", "rev-vdW-DF2 force constants of an adsorbate by finite differences in the DFT code (67 atoms): 301 s on 16 vCPUs (AMD EPYC)."]}